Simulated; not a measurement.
{"formula": "Ba2PaZrO6", "space_group": "P4/mmm", "property": "plasma frequency and Fermi velocity", "method": {"name": "r²SCAN", "program": "The DFT code and BoltzTraP2 26.3.1", "known_error": "In our tests on 28 metals, its plasma frequencies missed the measured ones by 13% in the median and were mostly too high, most of all in the magnets Fe and FeSn, at 1.7 and 2.6 times the measured."}, "notes": ["BoltzTraP2 interpolated the bands from 312 irreducible k-points. The sums over the Fermi surface are at 300 K, without spin–orbit coupling. The plasma frequency is Drude's, unscreened. All electrons are taken to have one mean free path λ, which isn't calculated. Correlations that make electrons heavier are left out.", "In reality an actinide's 5f bands are much changed by spin–orbit coupling and by correlation, which are left out, so these figures are only a rough guide wherever those bands reach the Fermi level.", "These are the figures of the magnetic order that is given, and can change much with that order.", "The remaining notes are on the crystal's structure and ground state.", "Few compounds of Pa have been made, so a missing competing phase is likelier than usual.", "A partly filled 5f shell has several states in r²SCAN, and a calculation can end in one that is up to 0.1 eV per atom above the lowest, with another gap and another ranking of the magnetic orders.", "r²SCAN can give a metal moments that are too large, or that the real one lacks, and can choose the wrong order."], "caution": "The crystal's structure or ground state is in some doubt; see the notes after the results.", "structure": {"cell": {"a": 4.349, "c": 8.703}, "sites": [["Ba", "2g", 0, 0, 0.2724], ["Pa", "1c", 0.5, 0.5, 0], ["Zr", "1d", 0.5, 0.5, 0.5], ["O", "2e", 0, 0.5, 0.5], ["O", "2f", 0, 0.5, 0], ["O", "2h", 0.5, 0.5, 0.2614]], "relaxed_in": "r²SCAN", "starting_structure": "a calculated one from the Alexandria database"}, "values": {"plasma_frequency_eV": 1.21, "rms_fermi_velocity_1e5_m_per_s": 1.3, "resistivity_times_mean_free_path_1e-16_ohm_m2": 103, "lowest_plasma_frequency_eV": 0.38, "highest_plasma_frequency_eV": 1.46, "resistivity_times_mean_free_path_along_best_axis_1e-16_ohm_m2": 85.0, "resistivity_times_mean_free_path_along_worst_axis_1e-16_ohm_m2": 179, "spin_polarisation_of_current_percent": -48}, "ground_state": {"method": "r²SCAN", "program": "dft", "energy_above_hull_meV_per_atom": 49, "magnetic_order": "ferromagnetic", "kind_of_order_is_decided_in_this_method": false}, "notes_on_the_results": {"notes": ["The plasma frequency is 1.46 eV in the ab plane and 0.38 along c, with a root mean square of 1.21.", "The resistivity times λ is 85.0 × 10⁻¹⁶ Ω m² in the ab plane and 179 along c, with a harmonic mean of 103.", "The mean plasma frequency is 0.62 eV for the majority spin and 1.04 eV for the minority spin, which add in squares. In these sums the two spins have 0.52 and 0.02 states per eV and atom, with root-mean-square velocities of 0.68 and 5.62 × 10⁵ m/s. With one relaxation time, the current's spin polarisation is 48%, in favour of the minority spin.", "The remaining notes are on the crystal's structure and ground state.", "The ground state's moments on protactinium are the spins alone, without the orbital moments that spin–orbit coupling brings. The real moments on protactinium, and their order, may be quite different, or they may vanish.", "The magnetic order is undecided, since the lowest states are too close to rank with confidence.", "r²SCAN puts the filled 5f levels of protactinium too high and the empty ones too low, which can close a gap, and then makes its magnetic order unreliable. Such salts are usually insulators, so the real crystal may well have a gap."]}, "run_times": {"this_property": ["r²SCAN single point with band energies, 5 runs (10 atoms, 512 k-points, spin-polarised): from 8 s (bands at 56 k-points) to 31 s (bands at 312 k-points) on 16 vCPUs, summing to 2.0 min.", "BoltzTraP2, band interpolation and Boltzmann transport, 3 runs (10 atoms, 7 bands): from 4 s (126 irreducible k-points) to 6 s (312 irreducible k-points) on 4 vCPUs (AMD EPYC), summing to 15 s.", "Together these used 34 vCPU-minutes."]}}